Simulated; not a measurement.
{"formula": "FeC3O3S", "space_group": "P-1", "property": "Mössbauer parameters", "of": {"nucleus": "57Fe"}, "method": {"name": "r²SCAN+rVV10", "program": "dft", "known_error": "In our tests its isomer shifts missed 37 measured ones by 0.07 mm/s on average, and its splittings were typically a quarter off, but far more in FeSi, FeP and FeSe and where d orbitals are nearly degenerate."}, "notes": ["The parameters are for atoms at rest. Velocities are for the γ ray of 14.41 keV. The splitting has the sign of eQVzz, for the excited level's tabulated quadrupole moment Q of +160 mb (Stone, IAEA, INDC(NDS)-0833, 2021). A site's number counts its element's sites in the structure's order.", "The isomer shift is against α-iron, at room temperature, from the density at the nucleus by a straight line that is fitted to the measured shifts of 37 sites.", "Where the asymmetry is near 1, the signs and Vzz's axis say little.", "The remaining notes are on the crystal's structure and ground state.", "In a crystal of molecules, the gap in r²SCAN+rVV10 was typically 35 to 45% narrower than by G₀W₀ in our tests."], "values": {"sites": {"Fe1": {"isomer_shift_mm_per_s": -0.19, "quadrupole_splitting_mm_per_s": 1.04, "Vzz_1e21_V_per_m2": 5.47, "asymmetry": 0.96, "Vzz_axis": "at 43° to its shortest bond (to C)"}, "Fe2": {"isomer_shift_mm_per_s": -0.18, "quadrupole_splitting_mm_per_s": 0.98, "Vzz_1e21_V_per_m2": 5.28, "asymmetry": 0.87, "Vzz_axis": "at 54° to its shortest bond (to C)"}}, "mean_isomer_shift_mm_per_s": -0.19}, "structure": {"cell": {"a": 6.332, "b": 7.516, "c": 11.309, "alpha": 85.02, "beta": 75.06, "gamma": 78.67}, "sites": [["Fe", "2i", 0.1383, 0.0079, 0.2242], ["Fe", "2i", 0.2945, 0.6778, 0.2652], ["C", "2i", 0.0443, 0.5971, 0.3255], ["C", "2i", 0.104, 0.2147, 0.1382], ["C", "2i", 0.1401, 0.0131, 0.7124], ["C", "2i", 0.1652, 0.1019, 0.3553], ["C", "2i", 0.3468, 0.7048, 0.4081], ["C", "2i", 0.4692, 0.4656, 0.2309], ["O", "2i", 0.0811, 0.3525, 0.0864], ["O", "2i", 0.119, 0.4565, 0.6392], ["O", "2i", 0.1792, 0.1665, 0.4405], ["O", "2i", 0.32, 0.0315, 0.6705], ["O", "2i", 0.3804, 0.7235, 0.5005], ["O", "2i", 0.4212, 0.6741, 0.7901], ["S", "2i", 0.2429, 0.7937, 0.0834], ["S", "2i", 0.4843, 0.8719, 0.1435]], "relaxed_in": "r²SCAN+rVV10", "starting_structure": "a measured one from the Crystallography Open Database"}, "ground_state": {"method": "r²SCAN+rVV10", "program": "dft", "energy_above_hull_meV_per_atom": 300, "magnetic_order": "none"}, "notes_on_the_results": {"notes": ["By Löwdin's projections, Fe1's d orbitals hold 6.93 electrons, and dxy + dx²−y² − (dxz + dyz)/2 − dz² is +0.12, with z along the axis of Vzz; Fe2's d orbitals hold 6.92 electrons, and dxy + dx²−y² − (dxz + dyz)/2 − dz² is +0.11, with z along the axis of Vzz. These counts move charge from anions to cations, so they compare only between sites with like neighbours, and to about 0.03 electron. A positive imbalance makes Vzz more positive, but uneven p orbitals, which aren't counted, often outweigh it.", "The remaining notes are on the crystal's structure and ground state.", "Its volume ends 7% smaller than in the measured structure from which it began. The calculation leaves out thermal and zero-point expansion."]}, "run_times": {"this_property": ["r²SCAN+rVV10 single point with electric field gradients (32 atoms, 90 k-points): 71 s on 16 vCPUs (Intel Xeon).", "r²SCAN+rVV10 single point (32 atoms, 90 k-points): 45 s on 16 vCPUs (Intel Xeon).", "Together these used 31 vCPU-minutes."]}}